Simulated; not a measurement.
{"material": "amorphous SiO₂", "defect": "electrons trapped by the film itself, singly and as a closed-shell pair", "method": "These results are calculated by density functional theory, in the hybrid HSE06 unless a key names another functional. The film is modelled by 6 periodic cells, with no surface, which were chosen from 12 for a low energy, a wide gap and few dangling bonds. First the learned potential PET-MAD-S 1.6 quenched them from the melt at about 80 K/ps, with springs to keep hot anions from pairing. r²SCAN then aged each by keeping whichever of over 100 local disturbances lowered it, and r²SCAN+rVV10 relaxed it to zero stress. Plain r²SCAN then relaxed its atoms once more. Each site is one cell, with the deepest trap that was found in it at each charge. A pair can lie elsewhere than a single carrier, or switch several bonds, so U needn't be one trap's. Our plane-wave PAW DFT code relaxed each charge at fixed volume and spin, first in r²SCAN (500 eV) from distorted starts and from the neighbouring charges' structures, and then in HSE06 (450 eV) from the best of those, at the k-point (¼, ¼, ¼), with Γ too for the band edges. Spin–orbit coupling and zero-point motion are left out. Charged cells have Kumagai and Oba's correction, and vertical levels that of Gake et al., both in our own code, with the film's dielectric constants from perturbation theory in r²SCAN, at Γ in one to three of its cells.", "known_error": "In our tests, mostly on vacancies, H and main-group guests in oxides and nitrides, a site's thermodynamic level in HSE06 moved by 0.05 eV in VASP at the same structures (root mean square), by 0.2 in a cell four times as large, and by 0.2 with 60% more starts, which moved a mean of six sites by 0.1. Most hardly moved, and a few by 1 eV or more. Those starts moved HSE06's vertical levels by 0.4 eV, and formation energies in both HSE06 and r²SCAN by 0.2, apart from two sites in Si₃N₄. Where we compared them, HSE06's gaps of such cells lay from about 1.5 eV under measured ones (SiO₂ and AlN) to about 1 over (Nb₂O₅), so whether a level near an edge is in a real film's gap isn't settled.", "check_against_measurements": "In HSE06, eleven vertical levels in amorphous oxides were 0.9 eV from measured absorption, photoemission and detrapping energies (root mean square), which misses our bar of 0.6, though an absorption also has the attraction that these leave out. The error in a change was 1.2 eV, against 2.1 for predicting none. HSE06's thermodynamic levels in two silicate glasses failed against redox potentials in melts: under 80% of pairs were in order, and changes were worse than predicting none. A melt compensates each charge and these cells don't, and the errors follow the defect's charge, by about 1 eV for each unit.", "warnings": ["Some of these results are doubtful; see the notes after them."], "definitions": "A level is the Fermi level at which two relaxed charges are equal in energy, whatever barrier lies between them. A vertical level keeps the atoms of its first charge, and has no attraction between electron and hole. Each method's edges are its own highest filled and lowest empty levels of the same cell with nothing added. They can be tail states, and they and the film's own traps can lie on the miscoordinated atoms that a fast quench leaves. U is the level at which a charge gains an electron less that at which it loses one. A carrier counts as spread if under about half of it lies in a sphere of 15 atoms' volume. So small a cell can't hold a shallow, hydrogen-like state. A state with no unpaired electron is spin-restricted. Each method has its own state of each charge, which is the lowest that it found, except that one with a spread carrier has to be 0.7 eV lower to count. Charges that weren't tried can be lower, as the film itself can trap further carriers. A bond is any contact within 0.45 Å of the covalent radii's sum that no third atom bridges at over 80°. An atom's spin or share is that in its Voronoi cell.", "charges_tried": ["0", "−1", "−2"], "site": "2 of 6", "the_host_cells_atoms_by_number_of_bonds_in_r2scan": {"O": {"2": 72}, "Si": {"4": 36}}, "structure_before_relaxing_made_from_the_r2scan_host": {"lattice_angstrom": [[11.727, 0.015, -0.007], [0.015, 11.403, 0.171], [-0.007, 0.171, 11.573]], "positions_angstrom": {"O1": [3.82, 2.45, 1.67], "O2": [4.86, 1.62, 11.24], "O3": [5.85, 9.45, 1.54], "O4": [7.17, 10.68, 3.38], "O5": [0.85, 3.22, 7.81], "O6": [8.36, 8.76, 2.03], "O7": [6.43, 3.31, 5.99], "O8": [9.11, 4.17, 11.43], "O9": [11.18, 3.27, 10.03], "O10": [3.22, 9.47, 1.35], "O11": [8.32, 3.77, 4.19], "O12": [1.16, 5.36, 11.24], "O13": [7.91, 1.78, 7.53], "O14": [8.79, 6.46, 0.84], "O15": [11.63, 5.28, 2.88], "O16": [5.78, 6.83, 11.23], "O17": [3.09, 5.37, 9.44], "O18": [7.32, 2.04, 10.7], "O19": [3.64, 5.29, 0.4], "O20": [8.17, 5.28, 6.36], "O21": [9.35, 11.15, 6.89], "O22": [2.46, 0.52, 0.26], "O23": [4.16, 6.84, 4.23], "O24": [1.59, 3.27, 2.78], "O25": [9.71, 1.6, 11.51], "O26": [4.35, 0.02, 2.32], "O27": [10.11, 4.2, 7.78], "O28": [1.82, 3.36, 5.32], "O29": [9.74, 2.1, 5.67], "O30": [3.39, 2.97, 7.4], "O31": [10.5, 1.63, 8.13], "O32": [2.71, 7.66, 7.98], "O33": [7.91, 6.12, 9.99], "O34": [2.26, 5.29, 6.94], "O35": [10.15, 9.5, 11.03], "O36": [11.37, 3.28, 1.02], "O37": [10.45, 6.17, 10.46], "O38": [9.48, 6.71, 3.33], "O39": [6.07, 1.78, 3.05], "O40": [0.41, 8.67, 6.94], "O41": [2.91, 10.07, 10.35], "O42": [8.49, 11.21, 10.05], "O43": [2.39, 10.21, 7.74], "O44": [5.48, 5.63, 2.1], "O45": [10.49, 5.0, 5.21], "O46": [3.56, 0.79, 8.89], "O47": [9.61, 8.83, 5.98], "O48": [8.69, 1.38, 3.32], "O49": [3.83, 4.37, 3.79], "O50": [10.86, 8.05, 1.54], "O51": [5.88, 4.16, 11.47], "O52": [2.65, 8.63, 5.55], "O53": [0.72, 6.24, 8.84], "O54": [0.58, 7.9, 10.9], "O55": [0.8, 9.96, 0.5], "O56": [4.88, 9.89, 8.46], "O57": [7.2, 9.56, 7.13], "O58": [11.51, 7.32, 4.8], "O59": [6.25, 5.4, 4.52], "O60": [7.83, 11.16, 0.94], "O61": [7.63, 8.71, 10.56], "O62": [7.03, 0.81, 5.27], "O63": [10.34, 6.71, 7.13], "O64": [10.8, 2.86, 3.47], "O65": [5.33, 1.24, 7.14], "O66": [3.54, 1.84, 4.09], "O67": [5.32, 2.93, 9.14], "O68": [4.46, 9.29, 3.81], "O69": [5.12, 8.33, 6.26], "O70": [9.31, 9.15, 8.58], "O71": [6.15, 7.63, 8.66], "O72": [2.7, 3.19, 10.94], "Si73": [8.33, 0.85, 11.11], "Si74": [0.28, 6.41, 10.38], "Si75": [0.06, 3.68, 2.53], "Si76": [5.88, 2.74, 10.65], "Si77": [4.47, 9.85, 2.3], "Si78": [10.8, 6.07, 4.03], "Si79": [5.82, 8.86, 7.63], "Si80": [11.47, 8.79, 0.22], "Si81": [9.37, 1.3, 7.03], "Si82": [6.67, 1.8, 6.49], "Si83": [3.46, 10.57, 8.91], "Si84": [10.33, 3.1, 11.4], "Si85": [8.88, 9.63, 10.06], "Si86": [6.84, 7.34, 10.1], "Si87": [11.11, 3.1, 8.43], "Si88": [3.4, 1.83, 0.23], "Si89": [8.82, 9.66, 7.13], "Si90": [2.02, 8.8, 7.04], "Si91": [7.33, 9.98, 1.93], "Si92": [4.92, 5.55, 3.63], "Si93": [2.36, 10.31, 0.25], "Si94": [4.12, 8.26, 4.99], "Si95": [10.93, 7.91, 6.2], "Si96": [4.49, 1.52, 2.82], "Si97": [7.23, 0.81, 3.68], "Si98": [7.3, 4.45, 5.26], "Si99": [9.41, 2.56, 4.17], "Si100": [9.04, 5.75, 11.09], "Si101": [2.69, 3.24, 3.97], "Si102": [2.24, 6.15, 8.3], "Si103": [2.64, 4.81, 10.9], "Si104": [4.38, 2.0, 8.19], "Si105": [9.36, 7.51, 1.93], "Si106": [5.25, 5.38, 0.51], "Si107": [9.77, 5.28, 6.65], "Si108": [2.07, 3.68, 6.87]}}, "gap_in_hse06_ev": 7.51, "gap_in_r2scan_ev": 6.36, "levels": [{"charges": "0/−1", "above_valence_edge_in_hse06_ev": 7.8, "below_conduction_edge_in_hse06_ev": -0.29, "above_valence_edge_in_r2scan_ev": 6.79, "notes_on_hse06": ["Here it lies above the conduction edge, so charge −1 is at best metastable."]}, {"charges": "−1/−2", "above_valence_edge_in_hse06_ev": 6.96, "below_conduction_edge_in_hse06_ev": 0.56, "above_valence_edge_in_r2scan_ev": 6.15}, {"charges": "0/−2", "above_valence_edge_in_hse06_ev": 7.38, "below_conduction_edge_in_hse06_ev": 0.13, "above_valence_edge_in_r2scan_ev": 6.47}], "vertical_levels": [{"from_charge": "−1", "to_charge": "0", "above_valence_edge_in_hse06_ev": 4.89, "below_conduction_edge_in_hse06_ev": 2.62}, {"from_charge": "−2", "to_charge": "−1", "above_valence_edge_in_hse06_ev": 4.91, "below_conduction_edge_in_hse06_ev": 2.6}], "u_by_charge_in_hse06_ev": {"−1": -0.85}, "states_in_hse06": [{"charge": "0", "unpaired_electrons": 0, "lowest_of_the_charges_tried_at_fermi_levels": "below 7.38 eV", "unpaired_electrons_tried_in_either_method": [0], "starts": {"HSE06": 1, "r²SCAN": 3}, "largest_force_ev_per_angstrom": 0.02}, {"charge": "−1", "unpaired_electrons": 1, "carriers": "bound", "correction_included_in_hse06_ev": 0.43, "atoms_with_most_spin": [{"atom": "Si106", "spin": 0.58, "bonds": "O at 1.67, O at 1.70, O at 1.77, O at 1.82 Å"}, {"atom": "O44", "spin": 0.13, "bonds": "Si at 1.59, Si at 1.77 Å"}, {"atom": "O51", "spin": 0.11, "bonds": "Si at 1.58, Si at 1.82 Å"}], "other_minima": [{"uncorrected_energy_over_this_in_hse06_ev": 0.13, "unpaired_electrons": 1}, {"uncorrected_energy_over_this_in_hse06_ev": 0.26, "unpaired_electrons": 1}, {"uncorrected_energy_over_this_in_hse06_ev": 0.49, "unpaired_electrons": 1}, {"uncorrected_energy_over_this_in_hse06_ev": 0.59, "unpaired_electrons": 1}], "unpaired_electrons_tried_in_either_method": [1], "starts": {"HSE06": 6, "r²SCAN": 16}, "largest_force_ev_per_angstrom": 0.019, "relaxed_positions_of_atoms_that_moved_over_0.15_angstrom": {"O12": [1.32, 5.33, 11.3], "O19": [3.83, 5.21, 0.46], "O23": [4.0, 6.71, 4.66], "O26": [4.22, -0.1, 2.59], "O37": [10.56, 6.08, 10.56], "O44": [5.15, 6.22, 2.23], "O50": [10.85, 8.17, 1.64], "O51": [5.87, 4.19, 11.16], "O52": [2.67, 8.81, 5.58], "O53": [0.8, 6.32, 8.95], "O54": [0.64, 7.85, 11.1], "O65": [5.23, 1.2, 6.97], "O67": [5.39, 2.78, 8.99], "O68": [4.54, 9.01, 3.74], "Si74": [0.39, 6.37, 10.51], "Si92": [4.8, 5.69, 3.69], "Si103": [2.83, 4.82, 10.95], "Si106": [5.48, 5.4, 0.7]}}, {"charge": "−2", "unpaired_electrons": 0, "carriers": "bound", "lowest_of_the_charges_tried_at_fermi_levels": "above 7.38 eV", "correction_included_in_hse06_ev": 1.47, "trapped_pairs": [{"what": "a pair of electrons", "mainly_on": [{"atom": "Si76", "share": 0.59, "bonds": "O at 1.70, O at 1.71, O at 1.77 Å"}]}], "unpaired_electrons_tried_in_either_method": [0], "starts": {"HSE06": 1, "r²SCAN": 47}, "largest_force_ev_per_angstrom": 0.018, "relaxed_positions_of_atoms_that_moved_over_0.15_angstrom": {"O1": [3.81, 2.29, 1.55], "O2": [4.85, 1.06, 11.27], "O3": [5.86, 9.6, 1.53], "O5": [0.73, 3.03, 7.71], "O6": [8.14, 8.59, 2.38], "O8": [8.99, 3.94, 11.53], "O12": [1.52, 5.13, 11.46], "O13": [7.73, 1.78, 7.46], "O14": [8.85, 6.53, 0.99], "O16": [5.78, 7.21, 11.17], "O18": [7.35, 1.61, 10.87], "O19": [4.27, 4.94, 0.19], "O21": [9.28, 11.21, 6.77], "O23": [4.0, 6.69, 4.54], "O25": [9.88, 1.55, 11.67], "O26": [4.23, -0.08, 2.61], "O28": [2.01, 3.49, 5.39], "O30": [3.34, 3.17, 7.65], "O31": [10.3, 1.66, 8.12], "O32": [2.51, 7.64, 8.02], "O33": [8.03, 6.24, 10.07], "O34": [1.89, 5.31, 7.16], "O35": [10.42, 9.02, 10.79], "O37": [10.5, 5.73, 11.04], "O39": [6.05, 1.75, 2.9], "O42": [9.03, 11.13, 10.18], "O44": [5.22, 6.23, 2.14], "O46": [3.37, 0.76, 8.7], "O49": [3.9, 4.4, 3.6], "O50": [10.69, 8.34, 1.76], "O51": [6.99, 5.14, 12.11], "O53": [0.65, 6.25, 9.29], "O54": [0.68, 7.5, 11.6], "O56": [4.75, 9.82, 8.33], "O59": [6.28, 5.48, 4.38], "O60": [8.22, 10.87, 1.04], "O61": [7.78, 8.81, 10.51], "O62": [6.94, 0.92, 5.2], "O65": [5.07, 1.41, 6.86], "O67": [5.39, 2.44, 9.23], "O68": [4.46, 9.01, 3.7], "O71": [6.31, 7.71, 8.61], "O72": [2.97, 3.06, 10.76], "Si73": [8.58, 0.68, 11.25], "Si74": [0.3, 6.09, 10.88], "Si76": [6.01, 0.99, 10.02], "Si80": [11.51, 8.61, 0.38], "Si81": [9.22, 1.34, 6.98], "Si82": [6.51, 1.9, 6.4], "Si85": [9.13, 9.54, 10.01], "Si86": [6.97, 7.46, 10.08], "Si88": [3.52, 1.65, 0.09], "Si92": [4.86, 5.69, 3.62], "Si100": [8.59, 5.52, 11.46], "Si102": [2.06, 6.17, 8.52], "Si103": [2.98, 4.69, 10.9], "Si105": [9.31, 7.53, 2.11], "Si106": [5.62, 5.76, 0.61]}}], "notes_on_the_results": {"warnings": ["HSE06 often shares a hole between two O in silica, as at five of our six sites of Al there, where spin resonance finds it on one."]}}